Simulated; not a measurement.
{"formula": "YAl3N4", "space_group": "Cm", "property": "a dopant's or impurity's charge states, levels and formation energy", "of": {"defect": "interstitial P"}, "series": ["Guests between the atoms in YAl3N4 (Cm)", "P between the atoms in different crystals"], "results": {"r²SCAN": {"method": {"name": "r²SCAN supercell at one k-point, searched from several starting structures in PBEsol, corrected for its size, and set against HSE06's band edges", "program": "VASP 6.6.1 for the supercells and the alignment of the band edges, and our DFT code for the host's permittivities, gap in HSE06 and competing phases, with our own scripts for the search, the relaxations and the size correction", "known_error": "As it's run here, against 10 measured levels of interstitials (all in Si or Ge), this method was 0.08 eV off on average, or 7% of the gap (18% at worst), where guessing mid-gap is 27% off. Any that it didn't find in the gap (2) count as at its edge. That passed our mark. The tests of the method as it's run here weren't blind: the calculation, and our rules for which values count, were refined after results on those cases had been seen, though nothing was fitted to them. Formation energies were checked only for 8 interstitial 3d metals in Si, and were 0.43 eV (16%) from measured ones on average, and mostly too low.", "formation_energies": "They are VASP's, and aren't shifted to our DFT code's, since no repeat in that code gave one. Only one of the host's elements is set by our DFT code's formation energy of the host. VASP's PAW files here are lighter, and on 247 binary compounds such files' formation energies differed from our DFT code's by 2% on average, but by up to 0.6 eV an ion in oxides."}, "values": {"stable_charges": null, "transition_levels": null, "formation_energy_with_fermi_level_at_valence_band_top_eV": null, "formation_energy_with_fermi_level_in_mid_gap_eV": null}}, "HSE06": {"method": {"name": "HSE06 supercell at one k-point, with the atoms relaxed from where r²SCAN left them after a search in PBEsol, and corrected for its size", "program": "Our DFT code, after the semilocal runs in VASP 6.6.1, with our own scripts for the search, the relaxations and the size correction", "known_error": "As it's run here, against 9 measured levels of interstitials (all in Si or Ge), this method was 0.13 eV off on average, or 12% of the gap (28% at worst), where guessing mid-gap is 26% off. Any that it didn't find in the gap (2) count as at its edge. That missed our pass mark, since it lacked over a fifth of the levels. It gave no value for 1 more. The tests of the method as it's run here weren't blind: the calculation, and our rules for which values count, were refined after results on those cases had been seen, though nothing was fitted to them."}, "values": {"stable_charges": null, "transition_levels": null}}, "DD-RSH-CAM": {"method": {"name": "DD-RSH-CAM supercell at one k-point, with the atoms relaxed from where r²SCAN left them after a search in PBEsol, and corrected for its size", "program": "Our DFT code, after the semilocal runs in VASP 6.6.1, with our own scripts for the search, the relaxations and the size correction", "known_error": "As it's run here, against 9 measured levels of interstitials (all in Si or Ge), this method was 0.23 eV off on average, or 20% of the gap (54% at worst), and mostly too high, where guessing mid-gap is 26% off. Any that it didn't find in the gap (2) count as at its edge. That missed our pass mark, since it lacked over a fifth of the levels. It gave no value for 1 more. The tests of the method as it's run here weren't blind: the calculation, and our rules for which values count, were refined after results on those cases had been seen, though nothing was fitted to them."}, "values": {"stable_charges": null, "transition_levels": null}}}, "explaining_quantities": {"about": "These are for the first supercell, and the charges that came out stable, except those whose energy is only an estimate. Each functional relaxes from the last one's structure, and stops once it's predicted to gain under 8 meV more (16 in r²SCAN, after its first step), so distances may be a few hundredths of an Å off its own minimum, or still the last one's. One k-point can split bonds that should be equal, by as much as 6% for a soft centre in a narrow gap, and so a splitting of that size doesn't show a real distortion. A guest's move off its site may be false too. Orbitals are Kohn–Sham ones at the supercell's one k-point, which misses the band edges, and count from that functional's own valence-band top with no correction for the cell's charge, so they aren't transition levels. The nearest atoms needn't all be bonded.", "host_band_edges_on_r²SCAN's_structure_with_the_mean_potentials_aligned": {"r²SCAN": {"valence_band_top_eV": 0.0, "conduction_band_bottom_eV": 2.99}, "HSE06": {"valence_band_top_eV": -0.67, "conduction_band_bottom_eV": 3.04}}, "r²SCAN": {"moments_and_shares": "within VASP's atomic spheres", "by_charge": {"+5": {"is_settled": false, "nearest_atoms_Å": {"N": [1.61, 1.61, 1.69, 1.69]}, "largest_move_of_a_host_atom_Å": 2.21, "the_cell's_moment_μB": 0, "highest_filled_orbital": {"eV": -0.13, "percent_on_the_guest": 0}, "lowest_empty_orbital": {"eV": 3.11, "percent_on_the_guest": 1}}, "0": {"is_settled": false, "nearest_atoms_Å": {"N": [1.68, 2.7], "Al": [2.3, 2.43]}, "largest_move_of_a_host_atom_Å": 0.99, "the_cell's_moment_μB": 1, "moment_on_the_guest_μB": 0.25, "highest_filled_orbital": {"eV": 0.75, "percent_on_the_guest": 25}, "lowest_empty_orbital": {"eV": 1.81, "percent_on_the_guest": 38}}, "-1": {"is_settled": false, "nearest_atoms_Å": {"N": [1.67], "Al": [2.26, 2.27, 2.4]}, "largest_move_of_a_host_atom_Å": 1.45, "the_cell's_moment_μB": 0, "highest_filled_orbital": {"eV": 0.69, "percent_on_the_guest": 22}, "lowest_empty_orbital": {"eV": 3.59, "percent_on_the_guest": 3}}}}, "HSE06": {"moments_and_shares": "Hirshfeld's and Voronoi's, in our DFT code", "by_charge": {"+5": {"is_settled": false, "nearest_atoms_Å": {"N": [1.62, 1.62, 1.69, 1.7]}, "largest_move_of_a_host_atom_Å": 2.21, "the_cell's_moment_μB": 0, "highest_filled_orbital": {"eV": -0.13, "percent_on_the_guest": 0}, "lowest_empty_orbital": {"eV": 3.99, "percent_on_the_guest": 1}}, "-1": {"is_settled": false, "nearest_atoms_Å": {"N": [1.67], "Al": [2.28, 2.28, 2.42]}, "largest_move_of_a_host_atom_Å": 1.45, "the_cell's_moment_μB": 0, "highest_filled_orbital": {"eV": 0.91, "percent_on_the_guest": 31}, "lowest_empty_orbital": {"eV": 4.39, "percent_on_the_guest": 8}}}}, "DD-RSH-CAM": {"moments_and_shares": "Hirshfeld's and Voronoi's, in our DFT code", "by_charge": {"+5": {"is_settled": false, "nearest_atoms_Å": {"N": [1.61, 1.62, 1.68, 1.69]}, "largest_move_of_a_host_atom_Å": 2.21, "the_cell's_moment_μB": 0, "highest_filled_orbital": {"eV": -0.14, "percent_on_the_guest": 0}, "lowest_empty_orbital": {"eV": 4.68, "percent_on_the_guest": 1}}, "+4": {"is_settled": false, "nearest_atoms_Å": {"N": [1.61, 1.61, 1.69, 1.69]}, "largest_move_of_a_host_atom_Å": 2.29, "the_cell's_moment_μB": 1, "moment_on_the_guest_μB": 0.01, "highest_filled_orbital": {"eV": 2.67, "percent_on_the_guest": 0}, "lowest_empty_orbital": {"eV": 4.81, "percent_on_the_guest": 0}}, "-1": {"is_settled": false, "nearest_atoms_Å": {"N": [1.66], "Al": [2.29, 2.29, 2.42]}, "largest_move_of_a_host_atom_Å": 1.46, "the_cell's_moment_μB": 0, "highest_filled_orbital": {"percent_on_the_guest": 33}, "lowest_empty_orbital": {"eV": 5.04, "percent_on_the_guest": 6}}}}}, "structure": {"host": {"relaxed_in": "r²SCAN", "relaxed_by": "our DFT code", "cell": {"a": 11.845, "b": 3.271, "c": 5.736, "beta": 118.34}, "sites": [["Y", "2a", 0, 0, 0], ["Al", "2a", 0.2359, 0, 0.8852], ["Al", "2a", 0.4979, 0, 0.4855], ["Al", "2a", 0.7508, 0, 0.414], ["N", "2a", 0.053, 0, 0.6809], ["N", "2a", 0.3036, 0, 0.2896], ["N", "2a", 0.5731, 0, 0.2669], ["N", "2a", 0.7878, 0, 0.784]], "starting_structure": "an ordered model of a disordered alloy, made by putting other elements into a structure from the Materials Project or the Crystallography Open Database and relaxing it with the learned potential PET-OMat"}, "defect_in_r²SCAN": {"supercell_vectors_Å": [[0.0, -9.812, 0.0], [9.133, 0.0, 5.029], [-8.634, -4.906, 5.067]], "the_16_nearest_atoms_from_the_guest_by_charge_Å": {"+5, not settled": [["N", -0.81, -1.28, 0.56], ["N", -0.78, 1.29, 0.57], ["N", 0.31, 0.0, -1.66], ["N", 1.54, -0.01, 0.69], ["Al", 2.24, 0.0, -1.24], ["Al", 1.58, 1.68, 1.72], ["Al", 1.61, -1.68, 1.73], ["Y", -2.85, 0.0, 0.6], ["Al", -1.21, -1.65, 2.35], ["Al", -1.21, 1.66, 2.35], ["Y", -1.1, -3.16, -0.5], ["Y", -1.1, 3.17, -0.5], ["Al", 0.27, -1.65, -2.98], ["Al", 0.26, 1.66, -2.98], ["N", -1.88, 0.0, 2.92], ["N", 0.38, -1.66, 3.35]], "0, not settled": [["N", -0.99, 0.86, -1.05], ["Al", -1.65, -1.54, 0.42], ["Al", 2.18, 0.39, 0.99], ["N", 1.65, -1.32, 1.68], ["Al", -1.67, 2.2, 0.15], ["Al", -0.31, 0.51, -2.78], ["N", -0.52, -2.97, -0.35], ["N", 1.61, 2.08, 1.64], ["Y", -0.08, -1.18, 3.02], ["Y", 2.47, -1.17, -1.75], ["N", 3.18, 0.41, -0.53], ["Al", 1.34, -2.9, 0.64], ["N", 0.59, -1.17, -3.02], ["N", -2.17, -1.33, 2.21], ["N", -3.22, -1.26, -0.48], ["N", -2.09, 2.02, 2.02]], "-1, not settled": [["N", 1.58, 0.0, -0.53], ["Al", -0.99, 1.92, 0.69], ["Al", -0.99, -1.92, 0.69], ["Al", 0.58, 0.0, -2.33], ["Y", -2.44, 0.0, -1.44], ["Al", 2.68, -0.01, 1.03], ["N", -2.61, -1.73, -0.17], ["N", -2.61, 1.72, -0.17], ["N", 0.18, 3.32, 0.0], ["N", 0.19, -3.33, 0.0], ["N", -1.45, 1.7, 2.51], ["N", -1.45, -1.71, 2.51], ["N", 2.29, 1.62, 1.93], ["N", 2.29, -1.64, 1.93], ["N", -1.12, -0.01, -3.3], ["N", 1.33, -1.7, -2.78]]}}}, "notes": {"on all the methods": ["Charges from +5 to −3 were calculated, in a supercell of 72 atoms whose images lie 9.8 Å apart. There, at one mean-value k-point, away from Γ, VASP relaxed 115 defect structures with PBEsol, and then, with r²SCAN, the best at each charge that the defect held. A relaxation stops, often at its first step in the second functional, once it is predicted to gain under 4 meV more in the first or 8 meV in the second (16 after its first step), and that gain is counted. One that runs out of steps may have up to 50 meV left. The size correction (after Kumagai and Oba) uses a static permittivity of 9.7 to 11.6 by axis.", "Only its likeliest places were calculated, so a lower one may have been missed.", "A guest that takes a host atom's site, and leaves that atom between the others, can count as this defect too, but the search often misses such forms. The values aren't compared with those of the two as separate defects, which may cost less.", "Only the nearest neighbours are listed, so longer bonds may be left out.", "Every value leaves out spin–orbit coupling, which in r²SCAN hardly changes the host's gap.", "The host was relaxed with its symmetry kept. On a coarser k-mesh that both codes took, VASP's gap with the supercell's PAW files differs from our DFT code's in HSE06 by −0.021 eV (−0.6%), and in DD-RSH-CAM by −0.032 eV (−0.8%).", "DD-RSH-CAM's share of exact exchange comes from the electronic permittivity in r²SCAN, and wasn't made self-consistent. Fitted to the screening in the random-phase approximation on r²SCAN's bands, its inverse range is 1.39 Å⁻¹.", "The search can miss a lower structure. In the quickest 59 settled defects of a random sample, twelve further random starting structures at each charge that they held lowered the least energy at some Fermi level by over 0.1 eV in 8, in r²SCAN's first supercell, and by up to 1.3 eV (26% of that gap). This record's search had no such random structures.", "To scale any error here, 0.1 eV is 2.7% of this crystal's gap in HSE06. The tests and other runs of ours that the methods' notes cite mostly used earlier builds of the programs."], "on r²SCAN": ["The band edges are HSE06's, by our DFT code, 3.7 eV apart, with the top placed by VASP. Aligned by the mean electrostatic potential, HSE06's valence-band top lies 0.67 eV below r²SCAN's, and its conduction-band bottom 0.05 eV above r²SCAN's, whose gap is 2.99 eV with the supercell's settings. Unless it is said below, a deep level stays put while those edges move, so its depth changes by that edge's shift.", "The defect's levels aren't settled, since at a charge of −3 a rearrangement reached the far half of the cell. Started from the same rearrangement, the perfect supercell gains nothing that matters in PBEsol, so the rearrangement is the defect's own, and reaches too far for this cell.", "The study goes on without counting those runs of the defect, so none of the numbers below is settled. As the Fermi level rises through the gap, the defect's charge goes from +5 to 0, then −1. (+5/0) lies 1.90 eV above the valence-band top and 1.81 eV below the conduction-band bottom. It takes more than one electron at once (negative U), and there the charge +4 lies 0.01 eV higher, +3 lies 0.85 eV higher, +2 lies 0.51 eV higher and +1 lies 0.43 eV higher. (0/−1) lies 1.96 eV above the valence-band top and 1.75 eV below the conduction-band bottom.", "At a charge of −1, it has 1 N at 1.67 Å, and one N atom has moved 1.5 Å away from it. At a charge of 0, with one unpaired electron and 62% of the atoms' spin on one P and one N, it has 1 N at 1.68 Å, and one Al atom has moved 1.0 Å away from it. At a charge of +5, it has 4 N at 1.61 to 1.69 Å, and one Y atom has moved 2.2 Å away from it.", "Formation energy, not settled: 2.17 eV with the Fermi level in mid-gap (−7.10 eV at the valence-band top and 0.63 eV at the conduction-band bottom), with chemical potentials of zero.", "At a charge of +4 the defect can capture a hole from the valence-band top, which frees 1.90 eV. Its luminescence isn't settled, since its levels aren't, so these numbers are only for information. The atoms then move, by 2.2 amu^½ Å in mass-weighted distance, and give 0.72 eV to phonons, so the emission peaks at 1.18 eV. Of that relaxation, 0.05 eV is the correction for the cell's size, mostly for the ions' polarisation beyond it. The motion and its forces are only those within the cell. By the forces that set off that motion, the phonons' mean energy is 61 meV, and so the Huang–Rhys factor is 12. That makes the band 0.50 eV wide at half its height in the cold, and 0.54 eV at 300 K. The two states' parabolas cross 0.48 eV up, which is the classical barrier to capture without light. Any error in HSE06's gap passes into these energies. This capture is at the level (+5/+4), 1.90 eV above the valence-band top and 1.81 eV below the conduction-band bottom. That isn't among the levels above, since the state at a charge of +4 misses being stable by 0.01 eV where it comes nearest. In that state, with one unpaired electron and 48% of the atoms' spin on one Y, it has 4 N at 1.61 to 1.70 Å, and one Y atom has moved 2.3 Å away from it.", "At a charge of +5, −1 and −3 at least one starting structure didn't settle, or moved atoms too far out for this cell, and is left out. At a charge of +5 the correction for the cell's size is 5.4 eV. It takes the charge as a point, and hasn't been tested here at so high a charge, so what rests on that state is less sure than usual.", "These further numbers aren't settled. Another state at a charge of −3 isn't counted, since a rearrangement reached the far half of the cell. If it is counted, then by r²SCAN's own states, at +5, +4, +3, +2, +1, 0, −1, −2 and −3, (−1/−3) lies 0.36 eV below the conduction-band bottom.", "The formation energies count from the elements at 0 K, and not from a real growth, since a compound that limits that is held out so that predictions can be checked on it. So they don't tell how readily the defect forms, and may be below zero.", "At a charge of +5 it has pushed one Y so far that it may have taken that atom's site, and left that atom as the interstitial. The two may then cost less apart."], "on HSE06": ["The defect's levels aren't settled, since at a charge of −3 a rearrangement reached the far half of the cell. Started from the same rearrangement, the perfect supercell gains nothing that matters in PBEsol, so the rearrangement is the defect's own, and reaches too far for this cell. The study goes on without counting those runs of the defect, so none of the numbers below is settled.", "Our DFT code then relaxed the perfect cell and twelve of the defect's structures in HSE06, on the same lattice. The perfect cell's atoms moved by up to 0.01 Å, which gained 0.02 eV, and the defect's structures were given the same moves beforehand. The valence-band top and the gap of 3.73 eV are HSE06's by our DFT code for the crystal's own cell, whose atoms were relaxed likewise, but on a k-mesh and with its symmetry kept. That widened the gap by 0.02 eV.", "At each structure's end our DFT code searched for a lower electronic state, with the net spin free. The atoms were held in that search, so it can miss a state that is lower only once they have moved. For the states that count it found none more than 0.03 eV lower.", "As the Fermi level rises through the gap, the defect's charge goes from +5 to −1. (+5/−1) lies 1.92 eV above the valence-band top and 1.81 eV below the conduction-band bottom. It takes more than one electron at once (negative U), and there the charge +4 lies 0.01 eV higher, +3 lies 0.77 eV higher, +2 lies 0.53 eV higher, +1 lies 0.62 eV higher and 0 lies 0.06 eV higher.", "Counting from the valence-band top, the study from r²SCAN's energies, in HSE06's gap of 3.71 eV on r²SCAN's structure, has (+5/0) at 1.90 eV; (0/−1) at 1.96 eV.", "At a charge of −1, it has 1 N at 1.67 Å, and one N atom has moved 1.5 Å away from it. At a charge of +5, it has 4 N at 1.62 to 1.70 Å, and one Y atom has moved 2.2 Å away from it.", "The defect's own relaxation in HSE06 gained 0.02 eV at +5, 0.01 eV at +4, 0.02 eV at +3, 0.02 eV at +2, 0.03 eV at +1, 0.02 eV at 0, 0.02 eV at −1, 0.01 eV at −2 and 0.02 eV at −3.", "Its luminescence isn't settled, since its levels aren't, so these numbers are only for information. Of that relaxation, 0.22 eV is the correction for the cell's size, mostly for the ions' polarisation beyond it. The motion and its forces are only those within the cell. An atom moves by 1.5 Å or more, even to the nearest copy of the final structure. By the forces that set off that motion, the phonons' mean energy is 59 meV, and so the Huang–Rhys factor is 18. That makes the band 0.58 eV wide at half its height in the cold, and 0.65 eV at 300 K. The two states' parabolas cross 0.17 eV up, which is the classical barrier to capture without light. Any error in HSE06's gap passes into these energies. That isn't among the levels above, since the state at a charge of 0 misses being stable by 0.06 eV where it comes nearest. In that state, with one unpaired electron and 43% of the atoms' spin on one P, it has 1 N at 1.67 Å, and one Al atom has moved 1.0 Å away from it.", "At a charge of +5, −1 and −3 at least one starting structure didn't settle, or moved atoms too far out for this cell, and is left out. At a charge of +5 the correction for the cell's size is 4.1 eV. It takes the charge as a point, and hasn't been tested here at so high a charge, so what rests on that state is less sure than usual.", "These further numbers aren't settled. Another state at a charge of −3 isn't counted, since a rearrangement reached the far half of the cell before the hybrid's own relaxation. If it is counted, then by HSE06's own states, at +5, +4, +3, +2, +1, 0, −1, −2 and −3, (−1/−3) lies 0.49 eV below the conduction-band bottom.", "At a charge of +5 it has pushed one Y so far that it may have taken that atom's site, and left that atom as the interstitial. The two may then cost less apart."], "on DD-RSH-CAM": ["The defect's levels aren't settled, since at a charge of −3 a rearrangement reached the far half of the cell. Started from the same rearrangement, the perfect supercell gains nothing that matters in PBEsol, so the rearrangement is the defect's own, and reaches too far for this cell. The study goes on without counting those runs of the defect, so none of the numbers below is settled.", "Our DFT code then relaxed the perfect cell and twelve of the defect's structures in DD-RSH-CAM, on the same lattice. The perfect cell's atoms moved by up to 0.01 Å, which gained 0.03 eV, and the defect's structures were given the same moves beforehand. The valence-band top and the gap of 4.26 eV are DD-RSH-CAM's by our DFT code for the crystal's own cell, whose atoms were relaxed likewise, but on a k-mesh and with its symmetry kept. That widened the gap by 0.04 eV. DD-RSH-CAM's share of exact exchange falls from 100% at short range to 20% at long range, which is the inverse of the crystal's electronic permittivity, and is half way between at 0.3 Å.", "At each structure's end our DFT code searched for a lower electronic state, with the net spin free. The atoms were held in that search, so it can miss a state that is lower only once they have moved. For the states that count it found none more than 0.03 eV lower.", "As the Fermi level rises through the gap, the defect's charge goes from +5 to +4, then −1. (+5/+4) lies 2.38 eV above the valence-band top and 1.88 eV below the conduction-band bottom. (+4/−1) lies 2.43 eV above the valence-band top and 1.83 eV below the conduction-band bottom. It takes more than one electron at once (negative U), and there the charge +3 lies 0.76 eV higher, +2 lies 0.56 eV higher, +1 lies 0.70 eV higher and 0 lies 0.10 eV higher.", "Counting from the valence-band top, the study from r²SCAN's energies, in HSE06's gap of 3.7 eV, has (+5/0) at 1.90 eV; (0/−1) at 1.96 eV. That puts (+5/0) 1.81 eV and (0/−1) 1.75 eV below HSE06's conduction-band bottom.", "At a charge of −1, it has 1 N at 1.66 Å, and one N atom has moved 1.5 Å away from it. At a charge of +4, with one unpaired electron and 60% of the atoms' spin on two Y and one Al, it has 4 N at 1.61 to 1.69 Å, and one Y atom has moved 2.3 Å away from it. At a charge of +5, it has 4 N at 1.61 to 1.69 Å, and one Y atom has moved 2.2 Å away from it.", "The defect's own relaxation in DD-RSH-CAM gained 0.04 eV at +5, 0.03 eV at +4, 0.05 eV at +3, 0.04 eV at +2, 0.04 eV at +1, 0.03 eV at 0, 0.03 eV at −1, 0.03 eV at −2 and 0.04 eV at −3.", "Its luminescence isn't settled, since its levels aren't, so these numbers are only for information. The atoms then rearrange, by 9.5 amu^½ Å in mass-weighted distance, and give 0.92 eV to phonons, so the emission peaks at 1.41 eV. Of that relaxation, 0.20 eV is the correction for the cell's size, mostly for the ions' polarisation beyond it. The motion and its forces are only those within the cell. An atom moves by 1.5 Å or more, even to the nearest copy of the final structure. By the forces that set off that motion, the phonons' mean energy is 57 meV, and so the Huang–Rhys factor is 16. That makes the band 0.54 eV wide at half its height in the cold, and 0.60 eV at 300 K. The two states' parabolas cross 0.54 eV up, which is the classical barrier to capture without light. Any error in DD-RSH-CAM's gap passes into these energies. That isn't among the levels above, since the state at a charge of 0 misses being stable by 0.10 eV where it comes nearest. In that state, with one unpaired electron and 44% of the atoms' spin on one P, it has 1 N at 1.66 Å, and one Al atom has moved 1.0 Å away from it.", "At a charge of +5, −1 and −3 at least one starting structure didn't settle, or moved atoms too far out for this cell, and is left out. At a charge of +5 the correction for the cell's size is 4.2 eV. It takes the charge as a point, and hasn't been tested here at so high a charge, so what rests on that state is less sure than usual.", "These further numbers aren't settled. Another state at a charge of −3 isn't counted, since a rearrangement reached the far half of the cell before the hybrid's own relaxation. If it is counted, then by DD-RSH-CAM's own states, at +5, +4, +3, +2, +1, 0, −1, −2 and −3, (−1/−3) lies 0.65 eV below the conduction-band bottom.", "At a charge of +4 and +5 it has pushed one Y so far that it may have taken that atom's site, and left that atom as the interstitial. The two may then cost less apart."]}, "run_times": ["HSE06 single point, with a search for lower states, in our DFT code, 2 runs (72 to 73 atoms): 169 to 175 s each on 8 vCPUs (AMD EPYC, Intel Xeon).", "HSE06 relaxation, with a search for lower states, in our DFT code, 14 runs (72 to 73 atoms): 117 to 1,107 s each on 8 vCPUs (AMD EPYC, Intel Xeon).", "HSE06 band edges of the host in our DFT code (8 atoms): 15 s on 16 vCPUs (AMD EPYC).", "HSE06 relaxation of the host's own cell in our DFT code (8 atoms): 34 s on 8 vCPUs (AMD EPYC).", "HSE06 band edges of the host in our DFT code (8 atoms): 35 s on 8 vCPUs (Intel Xeon).", "DD-RSH-CAM single point, with a search for lower states, in our DFT code, 2 runs (72 to 73 atoms): 261 to 665 s each on 8 vCPUs (AMD EPYC).", "DD-RSH-CAM relaxation, with a search for lower states, in our DFT code, 14 runs (72 to 73 atoms): 179 to 2,567 s each on 8 vCPUs (AMD EPYC, Intel Xeon).", "DD-RSH-CAM band edges of the host in our DFT code (8 atoms): 25 s on 16 vCPUs (AMD EPYC).", "DD-RSH-CAM relaxation of the host's own cell in our DFT code (8 atoms): 42 s on 8 vCPUs (AMD EPYC).", "DD-RSH-CAM band edges of the host in our DFT code (8 atoms): 39 s on 8 vCPUs (AMD EPYC)."]}